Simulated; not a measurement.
{"formula": "SrBiVO5", "space_group": "P-1", "property": "Seebeck coefficient against doping and temperature", "of": {"carriers": "electrons"}, "method": {"name": "Boltzmann equation at a constant relaxation time, on r²SCAN's bands with spin–orbit coupling", "program": "The DFT code and BoltzTraP2 26.3.1", "known_error": "In our only tests with gaps over 1 eV in r²SCAN, on three oxides and TiCoSb, whose gaps reach 2.2 eV, it fell short of all 14 measured coefficients, typically by a third."}, "notes": ["BoltzTraP2 interpolated the bands from 274 k-points that symmetry leaves distinct, and misses further points near the edges by about 1 meV.", "Each mass is that of one parabolic band with as many electrons and the same conductivity or Seebeck coefficient.", "The values without an axis are for grains of all orientations side by side. In so low a symmetry the axes are the conductivity's principal ones, which are found anew at each doping and temperature.", "While one sign of carrier conducts, the coefficient depends on how the relaxation time changes with energy, and not on its length. The second set of values has scattering in proportion to the density of states, which in doped crystals missed measurements by more, nearly always falling short, and sometimes had the wrong sign.", "The highest power factor is sought among the dopings of 10¹⁷ to 10²¹ per cm³ that give the coefficient the carriers' own sign, and leave the Fermi level within 0.5 eV of the gap.", "Doping only moves the Fermi level in the static crystal's bands, which is crude at 10²¹ per cm³. Phonon drag and polarons are left out, and whether the crystal can be so doped or so heated isn't calculated."], "structure": {"cell": {"a": 5.826, "b": 7.067, "c": 7.164, "alpha": 105.28, "beta": 111.26, "gamma": 99.52}, "sites": [["Sr", "2i", 0.1853, 0.1131, 0.326], ["Bi", "2i", 0.4112, 0.7475, 0.9697], ["V", "2i", 0.1801, 0.6568, 0.3711], ["O", "2i", 0.0464, 0.4059, 0.2026], ["O", "2i", 0.0482, 0.2255, 0.6301], ["O", "2i", 0.2596, 0.9976, 0.9698], ["O", "2i", 0.3714, 0.6718, 0.6255], ["O", "2i", 0.3863, 0.8029, 0.3047]], "relaxed_in": "r²SCAN", "starting_structure": "a calculated one from the Open Quantum Materials Database"}, "values": {"net_doping_per_cm3": [1e+18, 1e+19, 1e+20, 1e+21], "seebeck_coefficient_microvolt_per_K": {"300 K": [-687, -489, -293, -115], "600 K": [-750, -552, -354, -156], "900 K": [-774, -576, -377, -175]}, "seebeck_coefficient_with_scattering_by_density_of_states_microvolt_per_K": {"300 K": [-627, -430, -238, -85], "600 K": [-720, -522, -325, -139], "900 K": [-759, -560, -362, -167]}, "seebeck_coefficient_by_axis_microvolt_per_K": {"best conducting": {"300 K": [-692, -493, -298, -118], "600 K": [-750, -552, -353, -153], "900 K": [-770, -572, -373, -170]}, "second": {"300 K": [-684, -486, -291, -121], "600 K": [-760, -562, -364, -169], "900 K": [-785, -587, -388, -188]}, "third": {"300 K": [-674, -476, -279, -89], "600 K": [-730, -531, -333, -134], "900 K": [-762, -564, -365, -167]}}, "conductivity_over_relaxation_time_1e18_per_ohm_m_s": {"300 K": [0.0091, 0.091, 0.89, 7.7], "600 K": [0.007, 0.069, 0.69, 6.2], "900 K": [0.0055, 0.055, 0.54, 4.9]}, "conductivity_over_relaxation_time_by_axis_1e18_per_ohm_m_s": {"best conducting": {"300 K": [0.015, 0.15, 1.5, 14], "600 K": [0.012, 0.12, 1.2, 11], "900 K": [0.0093, 0.093, 0.92, 8.3]}, "second": {"300 K": [0.0078, 0.078, 0.76, 6.4], "600 K": [0.0062, 0.061, 0.61, 5.6], "900 K": [0.0051, 0.051, 0.51, 4.7]}, "third": {"300 K": [0.0042, 0.042, 0.4, 3.1], "600 K": [0.0027, 0.027, 0.27, 2.2], "900 K": [0.002, 0.02, 0.19, 1.7]}}, "fermi_level_above_the_conduction_band_bottom_eV": {"300 K": [-0.15, -0.08, -0.02, 0.06], "600 K": [-0.35, -0.23, -0.11, 0.03], "900 K": [-0.56, -0.39, -0.21, -0.01]}, "conductivity_mass_in_electron_masses": {"300 K": [3.1, 3.1, 3.1, 3.7], "600 K": [4.1, 4.1, 4.1, 4.6], "900 K": [5.1, 5.2, 5.2, 5.8]}, "seebeck_mass_in_electron_masses": {"300 K": [4.5, 4.5, 4.5, 4.3], "600 K": [3.7, 3.7, 3.6, 3.2], "900 K": [2.9, 2.9, 2.9, 2.6]}, "highest_power_factor_over_relaxation_time_1e10_W_per_m_K2_s": {"300 K": 11, "600 K": 16, "900 K": 15}, "doping_at_that_power_factor_per_cm3": {"300 K": 5e+20, "600 K": 7e+20, "900 K": 8e+20}, "seebeck_coefficient_at_that_power_factor_microvolt_per_K": {"300 K": -165, "600 K": -189, "900 K": -196}, "gap_of_these_bands_eV": 3.08}, "ground_state": {"method": "r²SCAN", "program": "dft", "energy_above_hull_meV_per_atom": 0, "magnetic_order": "none"}, "notes_on_the_results": {"notes": ["The bands have a gap of 3.08 eV, against a gap of 3.17 eV without spin–orbit coupling.", "Within 0.3 eV of their bottom, the conduction bands have minima at a point near k = (−0.32, 0.17, 0.3) (2 valleys) and at the zone-boundary point k = (0, 0, 0.5) (one valley, 0.27 eV higher). Here k is in the reciprocal axes of the conventional cell. Valleys with a barrier of under 15 meV between them count as one.", "The remaining notes are on the crystal's structure and ground state.", "Without spin–orbit coupling, a wide gap in r²SCAN of an oxide of Bi is typically within about 10% of the measured edge of absorption."]}, "run_times": {"this_property": ["r²SCAN+SOC single point with band energies, 2 runs (16 atoms, 36 k-points): 37 s (bands at 91 k-points) and 83 s (bands at 223 k-points) on 16 vCPUs (AMD EPYC).", "BoltzTraP2, band interpolation and Boltzmann transport (16 atoms, 13 bands, 274 irreducible k-points): 5 s on 4 vCPUs (Intel Xeon).", "BoltzTraP2, band interpolation and search for valleys (16 atoms, 13 bands, 274 irreducible k-points): 2 s on 4 vCPUs (Intel Xeon).", "Together these used 32 vCPU-minutes."]}}